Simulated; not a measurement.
{"formula": "NpPuO6Br2", "space_group": "C2/m", "property": "magnetic ground state among collinear orders", "method": {"name": "r²SCAN", "program": "dft", "known_error": "On compounds of Ce, Yb and the actinides in our tests, it told rightly whether a magnet has a net moment or is an antiferromagnet in 29 of 41, and gave moments to 30 of 43 that have no magnetic order."}, "notes": ["The moments are spins alone, and a site's is that within a sphere whose radius is about 0.4 of its atom's shortest bond.", "A label such as O1 counts that element's sites, in the structure's order.", "The values with spin–orbit coupling rest on a further run, with no atom moved and the spins started along c. All the others leave it out. A small change in an actinide's spin doesn't show that the coupling matters little.", "The polarisation is averaged over about 0.1 eV.", "A partly filled 5f shell has several states in r²SCAN, and a calculation can end in one that is up to 0.1 eV per atom above the lowest, with another gap and another ranking of the magnetic orders.", "The moments on plutonium are the spins alone, without the orbital moment, which opposes the spin and is usually as large or larger. The real moments on plutonium, and their order, may be quite different, or they may vanish.", "r²SCAN can give a metal moments that are too large, or that the real one lacks, and can choose the wrong order."], "caution": "Some of these results are doubtful; see the notes after them.", "values": {"magnetic_order": "ferromagnetic", "kind_of_order_is_decided_in_this_method": false, "net_moment_μB_per_formula_unit": 2.17, "magnetisation_T": 0.12, "site_moments_μB": {"Np": 0.18, "Pu": 1.59, "O1": -0.1}, "spin_polarisation_at_fermi_level_percent": 89, "with_spin_orbit": {"sizes_of_spin_moments_μB": {"Np": 0.19, "Pu": 1.44}, "net_spin_moment_μB_per_formula_unit": 2.01}, "without_it_on_the_same_k_points": {"sizes_of_spin_moments_μB": {"Np": 0.21, "Pu": 1.59}, "net_spin_moment_μB_per_formula_unit": 2.2}, "list_of_orders": [{"order": "spins opposed in none of the Pu–Pu pairs at 5.71 Å, none at 6.14 Å and all at 6.65 Å", "energy_meV_per_magnetic_atom": 0.0}, {"order": "parallel spins", "energy_meV_per_magnetic_atom": 0}, {"order": "spins opposed in all of the Pu–Pu pairs at 5.71 Å, all at 6.14 Å and half at 6.65 Å", "energy_meV_per_magnetic_atom": 0.2}, {"order": "spins opposed in none of the Pu–Pu pairs at 5.71 Å, all at 6.14 Å and none at 6.65 Å", "energy_meV_per_magnetic_atom": 0.4}]}, "structure": {"cell": {"a": 12.077, "b": 5.687, "c": 6.16, "beta": 90.78}, "sites": [["Np", "2a", 0, 0, 0], ["Pu", "2d", 0, 0.5, 0.5], ["Br", "4i", 0.2444, 0, 1.0008], ["O", "4i", 0.3571, 0, 0.506], ["O", "8j", 0.0008, 0.2304, 0.2176]], "relaxed_in": "r²SCAN", "starting_structure": "a calculated one from the Alexandria database"}, "ground_state": {"method": "r²SCAN", "program": "dft", "energy_above_hull_meV_per_atom": 89}, "notes_on_the_results": {"notes": ["By their coarse meshes of k-points, the list's energies can be several meV off.", "The magnetic order is undecided, since the lowest states are too close to rank with confidence. One of them has opposed spins and no net moment, and the values are for another.", "This is the lowest state found from seven collinear starts. The list's distances and energies, per Pu, are from rougher runs with fewer k-points, on the structure relaxed from parallel spins. With the two compared states relaxed and with the full k-points, the best other state lies within 0.1 meV per Pu of it. The list leaves out further states, from +0.4 up.", "r²SCAN puts the filled 5f levels of neptunium and plutonium too high and the empty ones too low, which can close a gap, and then makes its magnetic order and spin polarisation unreliable. Such salts are usually insulators, so the real crystal may well have a gap."]}}